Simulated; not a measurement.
{"formula": "TlCaCl3", "space_group": "Cmcm", "property": "refractive index and optical absorption", "method": {"name": "r²SCAN+rVV10 by independent particles, moved to HSE06's gap, without excitons, local fields, phonons or spin–orbit coupling", "program": "dft", "known_error": "In our tests on 54 crystals with direct gaps over 1.2 eV, it missed the refractive index measured below the gap by 3% on average, while Abbe numbers were about a quarter too high, and absorption near the edge was often only half the measured."}, "notes": ["If p, d or f levels of Tl form a band edge, spin–orbit coupling mixes them, which can shrink the spread between polarisations.", "The onsets share the error of HSE06's gap. In our tests on ten halides of Tl or Pb, HSE06 without spin–orbit coupling missed the measured gap by 0.3 eV on average, either way.", "In our tests on five halides of Tl or Pb, HSE06's gap with the coupling was 0.4 to 1.0 eV narrower than the measured one.", "Coordinates of k are in the reciprocal axes of the conventional cell.", "The remaining notes are on the crystal's structure and ground state.", "Without spin–orbit coupling, the gap in r²SCAN+rVV10 of a halide of Tl or Pb is typically about 10% too narrow.", "With spin–orbit coupling a gap in r²SCAN+rVV10 is usually too narrow, so it needn't be nearer the real one than the gap without."], "caution": "Some of these results are doubtful; see the notes after them.", "values": {"refractive_index_at_long_wavelengths": 1.87, "electronic_permittivity": 3.51, "refractive_index_at_589_nm": 1.91, "refractive_index_at_589_nm_by_polarisation": {"along a": 1.92, "along b": 1.92, "along c": 1.91}, "birefringence_at_long_wavelengths": 0.008, "birefringence_at_589_nm": 0.01, "abbe_number": 30, "onset_of_direct_absorption_at_1_per_μm_eV": 5.29, "onset_above_band_gap_eV": 0.25, "onset_of_direct_absorption_at_10_per_μm_eV": 5.74, "direct_absorption_at_589_nm_per_μm": 0, "efficiency_of_an_ideal_solar_cell_0.5_μm_thick_by_direct_absorption_percent": 0.0}, "structure": {"cell": {"a": 4.04, "b": 13.256, "c": 10.3}, "sites": [["Tl", "4c", 0, 0.2566, 0.25], ["Ca", "4a", 0, 0, 0], ["Cl", "4c", 0, 0.9382, 0.25], ["Cl", "8f", 0, 0.3652, 0.5457]], "relaxed_in": "r²SCAN+rVV10", "starting_structure": "a calculated one from the Materials Project"}, "ground_state": {"method": "r²SCAN+rVV10", "program": "dft", "energy_above_hull_meV_per_atom": 0, "magnetic_order": "none"}, "notes_on_the_results": {"notes": ["Every transition is moved up by 0.61 eV, which makes the least direct gap 5.24 eV, as in HSE06. The band gap in HSE06 is 5.04 eV, and without phonons nothing is absorbed between the two.", "The transition across r²SCAN+rVV10's least direct gap, at the zone-boundary point k = (0, 1, 0), is allowed: its Kane energy 2|p|²/m is 1.86 eV, as a mean over polarisations (0.00 along a, 5.6 along b and 0.00 along c).", "Some polarisation reaches 1 per μm at 5.24 eV, and at 5.71 eV all of them do, a spread of 0.46 eV. By axis, it is first reached at 5.70 eV along a, 5.24 eV along b and 5.70 eV along c.", "Up to 12 eV, the mean ε₂, smoothed by 0.1 eV, has peaks of 6.6 at 7.1 eV and 3.2 at 10.5 eV.", "Spin–orbit coupling, which is left out, narrows the least direct gap by 0.21 eV, and may move the onsets by as much.", "The remaining notes are on the crystal's structure and ground state.", "Learned potentials relaxed some other structures of this formula and put them higher, and DFT didn't calculate them, so one may still be lower."]}, "run_times": {"this_property": ["HSE06 single point with band energies (10 atoms, 24 k-points, bands at 4 k-points): 15 s on 16 vCPUs (Intel Xeon 6975P-C).", "r²SCAN+rVV10 single point with independent-particle optics (10 atoms, 80 k-points, 40-point k-mesh for the optics, 104 bands, k·p interpolation between the k-points): 70 s on 4 vCPUs (Intel Xeon).", "r²SCAN+rVV10 single point with independent-particle optics (10 atoms, 80 k-points, 1 k-point for the optics, 38 empty bands): 33 s on 4 vCPUs (Intel Xeon).", "Together these used 11 vCPU-minutes."]}}